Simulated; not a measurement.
{"formula": "Cu3NiO6", "space_group": "Cmmm", "property": "magnetic moments under pressure", "method": {"name": "r²SCAN+U (U = 2.4 eV on Ni), from cells of slightly less and more volume with the shape and atoms relaxed, at 0 K", "program": "dft", "known_error": "In our tests of r²SCAN on three strongly magnetic metals, the net moment's fall with pressure was within 12% of the measured one in two of them, but three times too small in YFe₂, and in 29 crystals whose d ln m/d ln V was 1 or more, another meta-GGA found no magnetic order in half, and typically differed by a factor of two in the rest."}, "notes": ["The remaining notes are on the crystal's structure and ground state.", "r²SCAN+U can choose the wrong magnetic order, or give one to a crystal that really has none."], "caution": "Some of these results are doubtful; see the notes after them.", "structure": {"cell": {"a": 7.055, "b": 9.473, "c": 2.922}, "sites": [["Cu", "2a", 0, 0, 0], ["Cu", "4f", 0.25, 0.25, 0.5], ["Ni", "2b", 0.5, 0, 0], ["O", "4j", 0, 0.3648, 0.5], ["O", "8p", 0.1876, 0.1286, 0]], "relaxed_in": "r²SCAN+U (U = 2.4 eV on Ni)", "starting_structure": "a calculated one from the Alexandria database"}, "values": {"log_moment_slope_with_log_volume": 0.3, "hydrostatic_bulk_modulus_GPa": 179}, "ground_state": {"method": "r²SCAN+U", "program": "dft", "energy_above_hull_meV_per_atom": 88, "magnetic_order": "ferrimagnetic"}, "notes_on_the_results": {"notes": ["With 2% less and more volume (steps of 0.02 in ln V), and the shape and atoms relaxed, in the same magnetic order, the pressure changes by +3.75 and −3.40 GPa, which is a bulk modulus of 179 GPa. Each 1% of volume changes a by 0.48%, b by 0.21% and c by 0.31%.", "The integral of the spin density's size, which is 0.51 μB per atom, changes by −0.60% when squeezed and by +0.61% when stretched, so d ln m/d ln V is 0.30. The net moment changes by −0.003 and 0.000 μB per formula unit.", "Its elastic constants didn't settle whether the structure is mechanically stable, and these results are for it with its symmetry kept.", "The remaining notes are on the crystal's structure and ground state.", "The crystal comes out as a metal with its U, which suits insulators: a U favours moments, and an order of charges or orbitals that would open a gap can be missed."]}, "run_times": {"this_property": ["r²SCAN+U relaxation in a fixed cell, 6 runs (10 atoms, 882 k-points, spin-polarised): from 19 s (2 steps) to 26 s (3 steps) on 16 vCPUs (AMD EPYC), summing to 2.3 min."]}}